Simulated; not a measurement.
{"formula": "BaV(BO3)2", "space_group": "R-3", "property": "phonon spectrum", "method": {"name": "harmonic phonons by finite displacements in r²SCAN+U", "program": "Our DFT code for the forces and phonopy 4.13 for the interpolation, with our own scripts for the force constants and sums", "known_error": "In our tests of r²SCAN, 11 of 136 crystals with a measured structure had an imaginary mode, and in 7 crystals whose lowest mode was at 20i to 73i cm⁻¹, VASP's lay within 9 cm⁻¹ of it."}, "notes": ["The force constants are from frozen waves at 4 distinct wavevectors, on a superlattice that is at least 10 Å across.", "The LO–TO splitting is from Born charges and ε∞ found by perturbation theory in our DFT code with PBEsol+U, on the crystal as relaxed in PBEsol+U, with a U of 2.4 eV on V, so the longitudinal modes and the highest frequency are less sure than the rest.", "The optical frequencies at Γ are without the shift of the longitudinal modes.", "The zone's boundary is listed only where a wave doubles the cell.", "The dispersion's lines are in the reciprocal axes of the conventional cell, and run from Γ up to the wave that doubles the primitive cell. A point with * is interpolated, which is least sure for the lowest branches, and can make a real mode imaginary. At ζ = 0 the longitudinal modes have their shift for that direction.", "A negative frequency is an imaginary one.", "Wavevectors q are in the reciprocal axes of the conventional cell.", "The remaining notes are on the crystal's structure and ground state.", "r²SCAN+U can choose the wrong magnetic order, or give one to a crystal that really has none.", "A U can give moments to a compound with one d electron that really has none, as it does the metal SrVO₃, and VO₂, whose ions really pair."], "caution": "Some of these results are doubtful; see the notes after them.", "values": {"has_imaginary_modes": true, "most_imaginary_frequency_cm-1": -36, "most_imaginary_at": "q = (0, 0, 3/2)", "highest_frequency_cm-1": 1385, "optical_frequencies_at_gamma_cm-1": [95, 108, 108, 118, 124, 124, 217, 279, 279, 304, 304, 343, 343, 390, 420, 611, 611, 618, 618, 722, 746, 1012, 1036, 1184, 1184, 1220, 1220], "highest_longitudinal_frequency_at_gamma_cm-1": 1376, "frequencies_at_zone_boundary_cm-1": {"q = (0, 0, 3/2)": [-36, -36, 58, 75, 75, 98, 98, 128, 141, 226, 266, 266, 314, 314, 353, 353, 387, 480, 614, 614, 616, 616, 750, 758, 1023, 1037, 1181, 1181, 1226, 1226], "q = (1/2, 0, 1/2)": [33, 72, 77, 87, 123, 142, 192, 210, 247, 249, 302, 305, 308, 317, 364, 374, 413, 421, 576, 613, 626, 641, 724, 734, 1000, 1007, 1175, 1225, 1243, 1378], "q = (0, 1/2, 1)": [64, 67, 72, 80, 99, 137, 177, 199, 234, 244, 299, 307, 317, 329, 348, 381, 424, 433, 576, 608, 625, 640, 724, 736, 999, 1008, 1174, 1230, 1235, 1380]}, "dispersion_cm-1": {"(ζ, 0, 0)": {"ζ = 0": [0, 0, 0, 95, 108, 117, 118, 124, 124, 217, 279, 286, 304, 304, 343, 390, 420, 495, 611, 618, 618, 623, 722, 746, 1012, 1036, 1184, 1184, 1220, 1376], "ζ = 3/4*": [59, 68, 72, 85, 102, 129, 136, 146, 202, 244, 270, 285, 329, 334, 345, 372, 412, 440, 600, 605, 622, 637, 735, 740, 1005, 1015, 1179, 1222, 1227, 1326], "ζ = 3/2": [64, 67, 72, 80, 99, 137, 177, 199, 234, 244, 299, 307, 317, 329, 348, 381, 424, 433, 576, 608, 625, 640, 724, 736, 999, 1008, 1174, 1230, 1235, 1380]}, "(ζ, ζ, 0)": {"ζ = 0": [0, 0, 0, 95, 108, 117, 118, 124, 124, 217, 279, 286, 304, 304, 343, 390, 420, 495, 611, 618, 618, 623, 722, 746, 1012, 1036, 1184, 1184, 1220, 1376], "ζ = 1/3*": [73, 76, 82, 98, 146, 171, 204, 221, 237, 270, 276, 281, 338, 343, 357, 373, 376, 419, 588, 609, 611, 644, 728, 729, 1001, 1001, 1211, 1224, 1235, 1367], "ζ = 1/2": [64, 67, 72, 80, 99, 137, 177, 199, 234, 244, 299, 307, 317, 329, 348, 381, 424, 433, 576, 608, 625, 640, 724, 736, 999, 1008, 1174, 1230, 1235, 1380]}, "(0, 0, ζ)": {"ζ = 0": [0, 0, 0, 108, 108, 118, 124, 124, 138, 235, 279, 279, 304, 304, 343, 343, 390, 482, 611, 611, 618, 618, 746, 756, 1024, 1036, 1184, 1184, 1220, 1220], "ζ = 3/4*": [30, 30, 58, 81, 81, 104, 113, 113, 149, 231, 271, 271, 310, 310, 348, 348, 389, 481, 612, 612, 617, 617, 748, 757, 1023, 1036, 1182, 1182, 1223, 1223], "ζ = 3/2": [-36, -36, 58, 75, 75, 98, 98, 128, 141, 226, 266, 266, 314, 314, 353, 353, 387, 480, 614, 614, 616, 616, 750, 758, 1023, 1037, 1181, 1181, 1226, 1226]}}, "density_of_states": {"bin_width_cm-1": 100, "percent_of_modes": [13, 13, 13, 16, 5, 3, 10, 7, 0, 1, 6, 3, 7, 3], "percent_imaginary": 0.1}, "mean_frequency_cm-1": null, "zero_point_energy_meV_per_atom": null, "vibrational_entropy_J_per_K_mol_atoms": null, "isochoric_heat_capacity_J_per_K_mol_atoms": null}, "structure": {"cell": {"a": 5.019, "c": 16.246}, "sites": [["Ba", "3a", 0, 0, 0], ["V", "3b", 0, 0, 0.5], ["B", "6c", 0, 0, 0.2321], ["O", "18f", 0.0218, 0.4733, 0.9029]], "relaxed_in": "r²SCAN+U (U = 1 eV on V)", "starting_structure": "a calculated one from the Alexandria database"}, "ground_state": {"method": "r²SCAN+U", "program": "our DFT code", "energy_above_hull_meV_per_atom": 41, "magnetic_order": "ferromagnetic", "kind_of_order_is_decided_in_this_method": false}, "notes_on_the_results": {"notes": ["There are imaginary modes at 1 of the 4 wavevectors that were calculated. The lowest calculated mode is 36i cm⁻¹ at q = (0, 0, 3/2). It has 64% of its kinetic energy on O and 31% on Ba. O moves furthest. So the crystal would distort at 0 K, unless zero-point motion prevents it. Heat can make such a structure stable, which harmonic phonons can't show.", "The sums over the modes don't count as values, since they need every mode to be real. With every imaginary mode taken as a real one of the same size, the sums over the zone give a mean frequency of 502 cm⁻¹, a zero-point energy of 93.5 meV per atom, and at 298 K an entropy of 18.2 and a heat capacity of 16.2 J/(K·mol of atoms). The lowest gap in the spectrum runs from 495 to 575 cm⁻¹.", "The forces are those of its calculated ferromagnetic order at 0 K.", "The remaining notes are on the crystal's structure and ground state.", "The magnetic order is undecided, since the lowest states are too close to rank with confidence.", "The gap depends on the order: in r²SCAN+U and on the same k-points, another state, with opposed spins and no net moment, has a gap that is 0.09 eV wider."]}, "run_times": {"this_property": ["Our DFT code, r²SCAN+U single point (10 atoms, 200 k-points, spin-polarised): 15 s on 4 vCPUs (AMD EPYC).", "Our DFT code, r²SCAN+U single point, 50 runs (spin-polarised): from 13 s (10 atoms, 200 k-points) to 41 s (20 atoms, 100 k-points) on 16 vCPUs (AMD EPYC), summing to 24 min.", "Our DFT code, PBEsol+U single point, 5 runs (10 atoms, spin-polarised): from 5 s (50 k-points, light settings) to 14 s (400 k-points) on 4 vCPUs (AMD EPYC), summing to 37 s.", "Our DFT code, PBEsol+U search for the lowest filling of the orbitals, 2 runs (10 atoms, 25 k-points, spin-polarised, light settings): 6 to 35 s each on 4 vCPUs (AMD EPYC).", "Our DFT code, PBEsol+U relaxation (10 atoms, 81 k-points, spin-polarised, 6 steps): 13 s on 4 vCPUs (AMD EPYC).", "Our DFT code, PBEsol+U single point with band energies (10 atoms, 400 k-points, bands at 139 k-points, spin-polarised): 14 s on 16 vCPUs (AMD EPYC).", "Our DFT code, PBEsol+U single point with band energies, 2 runs (10 atoms, 400 k-points, spin-polarised): 15 s (bands at 38 k-points) and 17 s (bands at 51 k-points) on 4 vCPUs (AMD EPYC).", "Our DFT code, PBEsol+U DFPT permittivity and Born charges with their ground state (10 atoms, 200 k-points, further k-points of its own for the field's response, spin-polarised): 17 s on 16 vCPUs (AMD EPYC).", "phonopy, phonon spectrum and thermal properties from given force constants (10 atoms): 5 s on 4 vCPUs (Intel Xeon).", "phonopy, phonon density of states from given force constants (10 atoms): 3 s on 4 vCPUs (Intel Xeon).", "phonopy, phonon dispersion from given force constants (10 atoms): 1 s on 4 vCPUs (Intel Xeon).", "Together these used 6.6 vCPU-hours."]}}